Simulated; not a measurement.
{"formula": "Cs2PaSe3", "space_group": "Cmcm", "property": "effective masses", "method": {"name": "r²SCAN+rVV10 without spin–orbit coupling or phonons, as the bare bands' conductivity masses, averaged over each edge's carriers at 300 K", "program": "The DFT code and BoltzTraP2 26.3.1"}, "notes": ["A carrier's mass is the harmonic mean over directions.", "The distance to the next band is the least at one k-point, among the states within 0.1 eV of the edge.", "A density-of-states mass is that of one band with both spins which would hold as many carriers.", "The moments are held in their order, which a real crystal may have lost at 300 K. Another order, even of nearly the same energy, can halve or double a heavy mass.", "Values are capped at 50 mₑ. A heavier mass is only rough, and the interpolation's noise can make it far too light.", "In reality an actinide's 5f bands are much changed by spin–orbit coupling and by correlation, which are left out, so the figures for any edge that is made of them are only a rough guide.", "Coordinates of k are in the reciprocal axes of the conventional cell.", "The remaining notes are on the crystal's structure and ground state.", "Few compounds of Pa have been made, so a missing competing phase is likelier than usual.", "A partly filled 5f shell has several states in r²SCAN, and a calculation can end in one that is up to 0.1 eV per atom above the lowest, with another gap and another ranking of the magnetic orders.", "r²SCAN puts the filled 5f levels of protactinium too high and the empty ones too low, so the real gap may be much wider than r²SCAN's.", "With spin–orbit coupling a gap in r²SCAN+rVV10 is usually too narrow, so it needn't be nearer the real one than the gap without.", "r²SCAN+rVV10 can choose the wrong magnetic order, or give one to a crystal that really has none."], "caution": "Some of these results are doubtful; see the notes after them.", "values": {"electron_mass_mₑ": 36, "electron_masses_by_direction_mₑ": {"along c": 13, "along a": "over 50", "along b": "over 50"}, "electron_density_of_states_mass_mₑ": 11, "effective_density_of_conduction_states_at_300_K_per_cm3": 9.4e+20, "conduction_bottom_at": "zone-boundary point k = (1, 0, 0)", "distance_to_the_next_conduction_band_of_its_spin_eV": 0.0, "distance_to_the_conduction_bottom_of_the_other_spin_eV": 0.4, "hole_mass_mₑ": 30, "hole_masses_by_direction_mₑ": {"along c": 11, "along b": "over 50", "along a": "over 50"}, "hole_density_of_states_mass_mₑ": 12, "effective_density_of_valence_states_at_300_K_per_cm3": 1.1e+21, "valence_top_at": "zone-boundary point k = (0.5, 0.5, 0)", "distance_to_the_next_valence_band_of_its_spin_eV": 0.0, "distance_to_the_valence_top_of_the_other_spin_eV": 1.61}, "structure": {"cell": {"a": 13.279, "b": 9.668, "c": 7.638}, "sites": [["Cs", "8g", 0.1555, 0.1642, 0.25], ["Pa", "4c", 0, 0.586, 0.25], ["Se", "4c", 0, 0.8603, 0.25], ["Se", "8e", 0.3569, 0, 0]], "relaxed_in": "r²SCAN+rVV10", "starting_structure": "a calculated one, made by putting other elements into a structure from the Materials Project or the Crystallography Open Database and relaxing it with the learned potential PET-OMat"}, "ground_state": {"method": "r²SCAN+rVV10", "program": "dft", "energy_above_hull_meV_per_atom": 73, "magnetic_order": "ferromagnetic", "kind_of_order_is_decided_in_this_method": false}, "notes_on_the_results": {"notes": ["Electrons, whose edge lies at the zone-boundary point k = (1, 0, 0): 13.2 mₑ along c, 230 along a and 440 along b, with a harmonic mean of 36.4. Their density-of-states mass, that of one band with both spins which would hold as many carriers as all their valleys do, is 11.2 mₑ. At the edge's own wavevector, the next band of its spin lies 0.08 eV higher. Among the states within 0.1 eV of the edge, that vertical distance falls to zero. The other spin's edge lies about 0.40 eV higher.", "The valence band comes within 0.02 eV of its top at the zone-boundary point k = (1, 0, 0) too.", "Holes, whose edge lies at the zone-boundary point k = (0.5, 0.5, 0): 10.9 mₑ along c, 160 along b and 380 along a, with a harmonic mean of 29.8. Their band comes within 0.02 eV of that edge at the zone-boundary point k = (1, 0, 0), where the gap counts as direct. Their density-of-states mass, that of one band with both spins which would hold as many carriers as all their valleys do, is 12.1 mₑ. At the edge's own wavevector, the next band of its spin lies 0.16 eV lower. Among the states within 0.1 eV of the edge, that vertical distance falls to zero. The other spin's edge lies about 1.61 eV lower.", "The gap of these bands, 0.54 eV, is well under HSE06's, 2.04, so their edges may be other states than the real ones, or have other shapes.", "The remaining notes are on the crystal's structure and ground state.", "The crystal lies 73 meV per atom above another structure of this formula, one built by analogy with a form of Cs₂ThSe₃, in space group C2/m.", "The ground state's moments on protactinium are the spins alone, without the orbital moments that spin–orbit coupling brings. The real moments on protactinium, and their order, may be quite different, or they may vanish.", "The magnetic order is undecided, since the lowest states are too close to rank with confidence."], "on_the_method": {"known_error": "We have no test on magnets or on bands as narrow as its electrons' and holes', whose masses depend strongly on the functional, and whose real carriers often hop as small polarons."}}, "run_times": {"this_property": ["r²SCAN+rVV10 single point with band energies, 6 runs (12 atoms, 96 k-points, spin-polarised): from 16 s (bands at 21 k-points) to 2.1 min (bands at 320 k-points) on 16 vCPUs (Intel Xeon), summing to 6.3 min.", "BoltzTraP2, band interpolation and Boltzmann transport (12 atoms, 11 bands, 130 irreducible k-points): 4 s on 4 vCPUs (Intel Xeon).", "Together these used 1.7 vCPU-hours."]}}